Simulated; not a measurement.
{"formula": "NbVIr2Ge2", "space_group": "Pm", "property": "band gap under pressure", "method": {"name": "r²SCAN, from cells of slightly less and more volume with the shape and atoms relaxed, at 0 K", "program": "dft", "known_error": "In our tests of r²SCAN on nine mostly stiff crystals without moments, the gap's dE/d ln V was on average 1.0 eV from the measured one and its dE/dP 7 meV per GPa, though a soft crystal's error per GPa can be many times that."}, "notes": ["The slopes leave out spin–orbit coupling, which can change them.", "The remaining notes are on the crystal's structure and ground state.", "In an intermetallic compound, boride, carbide or silicide of a transition metal, the gap in r²SCAN can be too wide as well as too narrow."], "caution": "Some of these results are doubtful; see the notes after them.", "values": {"gap_slope_with_pressure_meV_per_GPa": -3.8, "gap_slope_with_log_volume_eV": 0.77, "least_direct_gap_slope_with_log_volume_eV": 0.67, "hydrostatic_bulk_modulus_GPa": 204}, "structure": {"cell": {"a": 8.336, "b": 4.171, "c": 12.502, "beta": 109.47}, "sites": [["Nb", "1a", 0, 0, 0], ["Nb", "1a", 0.2512, 0, 0.4968], ["Nb", "1a", 0.5024, 0, 0.9991], ["Nb", "1b", 0.1236, 0.5, 0.7464], ["V", "1a", 0.7473, 0, 0.4949], ["V", "1b", 0.3773, 0.5, 0.2491], ["V", "1b", 0.6254, 0.5, 0.7448], ["V", "1b", 0.8752, 0.5, 0.2501], ["Ir", "1a", 0.1871, 0, 0.8737], ["Ir", "1a", 0.4414, 0, 0.37], ["Ir", "1a", 0.6869, 0, 0.8681], ["Ir", "1a", 0.9324, 0, 0.3719], ["Ir", "1b", 0.0647, 0.5, 0.1296], ["Ir", "1b", 0.3194, 0.5, 0.6236], ["Ir", "1b", 0.567, 0.5, 0.1282], ["Ir", "1b", 0.8055, 0.5, 0.6177], ["Ge", "1a", 0.1261, 0, 0.2509], ["Ge", "1a", 0.3778, 0, 0.7477], ["Ge", "1a", 0.6268, 0, 0.2489], ["Ge", "1a", 0.8699, 0, 0.7425], ["Ge", "1b", 0.2524, 0.5, 0.003], ["Ge", "1b", 0.5008, 0.5, 0.4935], ["Ge", "1b", 0.7508, 0.5, 0.9976], ["Ge", "1b", 0.9964, 0.5, 0.4958]], "relaxed_in": "r²SCAN", "starting_structure": "a calculated one from the Open Quantum Materials Database"}, "ground_state": {"method": "r²SCAN", "program": "dft", "energy_above_hull_meV_per_atom": 13, "band_gap_eV": 0.53, "band_gap_with_spin_orbit_eV": 0.51, "magnetic_order": "none"}, "notes_on_the_results": {"notes": ["With 2% less and more volume (steps of 0.02 in ln V), and the shape and atoms relaxed, the pressure changes by +4.26 and −3.90 GPa, which is a bulk modulus of 204 GPa. Each 1% of volume changes a by 0.33%, b by 0.33% and c by 0.34%, and the angles too.", "The r²SCAN gap changes by −16 meV when squeezed and by +14 meV when stretched, so dE/d ln V is 0.77 eV and dE/dP is −3.8 meV per GPa.", "The least direct gap changes by −14 meV when squeezed and by +12 meV when stretched, so its dE/d ln V is 0.67 eV and its dE/dP is −3.3 meV per GPa.", "A slope of under 1 eV in the volume is within the method's error, so even its sign is unsure."]}, "run_times": {"this_property": ["r²SCAN relaxation in a fixed cell, 7 runs (24 atoms, 120 k-points): from 24 s (1 step) to 1.8 min (4 steps) on 16 vCPUs, summing to 7.7 min.", "r²SCAN single point with band energies, 3 runs (24 atoms, 60 k-points, bands at 31 k-points): 25 to 38 s each on 16 vCPUs (Intel Xeon), summing to 96 s.", "Together these used 2.5 vCPU-hours."]}}